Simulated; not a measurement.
{"formula": "NbV5Mn6", "space_group": "Cmmm", "property": "electric field gradients and quadrupole couplings", "method": {"name": "r²SCAN", "program": "dft", "known_error": "In our tests on 74 crystals, none a known magnet or with a U, 83 quadrupole couplings lay typically 10% from the measured ones, but small ones can be far off, and in four salts with nearly degenerate d orbitals Fe's Mössbauer splittings were mostly 1.6 to 3 times too large."}, "notes": ["The gradients are for atoms at rest. Vzz is the tensor's principal value of largest size. A coupling is the size of eQVzz/h, for the isotope's tabulated quadrupole moment Q (Stone, IAEA, INDC(NDS)-0833, 2021). A site's number counts its element's sites in the structure's order.", "The gradients are those of the magnetic state, whose order, uneven filling of the orbitals or slight distortion can give a site a gradient or an asymmetry that the structure's symmetry forbids. Where it makes a site's atoms differ, the largest is given. An NQR line leaves out the hyperfine field of that order, which would split it.", "The remaining notes are on the crystal's structure and ground state.", "r²SCAN can give a metal moments that are too large, or that the real one lacks, and can choose the wrong order.", "r²SCAN's large moments on V made several metals' volumes over 5% too large in our tests."], "caution": "Some of these results are doubtful; see the notes after them.", "structure": {"cell": {"a": 4.253, "b": 12.768, "c": 6.018}, "sites": [["Nb", "2a", 0, 0, 0], ["V", "2d", 0, 0, 0.5], ["V", "4i", 0, 0.3316, 0], ["V", "4j", 0, 0.3334, 0.5], ["Mn", "4l", 0, 0.5, 0.2551], ["Mn", "8n", 0, 0.1687, 0.2535]], "relaxed_in": "r²SCAN", "starting_structure": "a calculated one from the Alexandria database"}, "values": {"sites": {"Nb": {"Vzz_1e21_V_per_m2": 0.38, "asymmetry": 0.88, "Vzz_axis": "along c", "isotope": "93Nb", "quadrupole_coupling_size_MHz": 2.95, "highest_NQR_line_MHz": 0.459}, "V1": {"Vzz_1e21_V_per_m2": -0.69, "asymmetry": 0.01, "isotope": "51V", "quadrupole_coupling_size_MHz": 0.868, "highest_NQR_line_MHz": 0.186}, "V2": {"Vzz_1e21_V_per_m2": 0.4, "asymmetry": 0.07, "isotope": "51V", "quadrupole_coupling_size_MHz": 0.508, "highest_NQR_line_MHz": 0.109}, "V3": {"Vzz_1e21_V_per_m2": 0.12, "asymmetry": 0.23, "isotope": "51V", "quadrupole_coupling_size_MHz": 0.151, "highest_NQR_line_MHz": 0.032}, "Mn1": {"Vzz_1e21_V_per_m2": 0.23, "asymmetry": 0.24, "isotope": "55Mn", "quadrupole_coupling_size_MHz": 1.82, "highest_NQR_line_MHz": 0.54}, "Mn2": {"Vzz_1e21_V_per_m2": -0.14, "asymmetry": 0.19, "isotope": "55Mn", "quadrupole_coupling_size_MHz": 1.14, "highest_NQR_line_MHz": 0.34}}}, "ground_state": {"method": "r²SCAN", "program": "dft", "energy_above_hull_meV_per_atom": 35, "magnetic_order": "ferrimagnetic"}, "notes_on_the_results": {"notes": ["At Nb, a coarser mesh of k-points changes the gradient by 9%.", "By Löwdin's projections, Nb's d orbitals hold 4.56 electrons, and dxy + dx²−y² − (dxz + dyz)/2 − dz² is 0.00, with z along the axis of Vzz. These counts move charge from anions to cations, so they compare only between sites with like neighbours, and to about 0.03 electron. A positive imbalance makes Vzz more positive, but uneven p orbitals, which aren't counted, often outweigh it.", "At V1, V2, V3, Mn1 and Mn2, a coarser mesh of k-points may change the gradient by up to a quarter, or by 0.04 × 10²¹ V/m² where it is small.", "Where the asymmetry is near 1, Vzz's sign and axis say little."]}, "run_times": {"this_property": ["r²SCAN single point with electric field gradients, 2 runs (12 atoms, spin-polarised): 40 s (540 k-points) and 81 s (1,152 k-points) on 16 vCPUs (AMD EPYC).", "r²SCAN single point (12 atoms, 540 k-points, spin-polarised): 46 s on 16 vCPUs (AMD EPYC).", "Together these used 45 vCPU-minutes."]}}